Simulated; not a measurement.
{"formula": "TiTa4W5", "space_group": "P4/mmm", "property": "electric field gradients and quadrupole couplings", "method": {"name": "r²SCAN", "program": "dft", "known_error": "In our tests on 74 crystals, 83 quadrupole couplings of various elements lay typically 10% from the measured ones, and within 25% four times in five, though small ones can be far off."}, "notes": ["The gradients are for atoms at rest. Vzz is the tensor's principal value of largest size. A coupling is the size of eQVzz/h, for the isotope's tabulated quadrupole moment Q (Stone, IAEA, INDC(NDS)-0833, 2021). A site's number counts its element's sites in the structure's order.", "Spin–orbit coupling is left out, which can move the gradients at and beside Ta and W. In our tests it moved some heavy elements' by next to nothing, and Bi's in Bi₂Se₃ by over half.", "We haven't compared a gradient at W1 and W2 with measurement, so the known error doesn't cover it."], "caution": "Some of these results are doubtful; see the notes after them.", "values": {"sites": {"Ti": {"Vzz_1e21_V_per_m2": 0.59, "asymmetry": 0.0, "Vzz_axis": "along c", "isotope": "49Ti", "quadrupole_coupling_size_MHz": 3.53, "highest_NQR_line_MHz": 0.756}, "Ta1": {"Vzz_1e21_V_per_m2": null}, "Ta2": {"Vzz_1e21_V_per_m2": null}, "W1": {"Vzz_1e21_V_per_m2": 1.34, "asymmetry": 0.0}, "W2": {"Vzz_1e21_V_per_m2": -1.73, "asymmetry": 0.0}, "W3": {"Vzz_1e21_V_per_m2": null}}}, "structure": {"cell": {"a": 3.218, "c": 16.069}, "sites": [["Ti", "1a", 0, 0, 0], ["Ta", "2g", 0, 0, 0.1975], ["Ta", "2g", 0, 0, 0.3993], ["W", "1d", 0.5, 0.5, 0.5], ["W", "2h", 0.5, 0.5, 0.0978], ["W", "2h", 0.5, 0.5, 0.2983]], "relaxed_in": "r²SCAN", "starting_structure": "a calculated one from the Alexandria database"}, "ground_state": {"method": "r²SCAN", "program": "dft", "energy_above_hull_meV_per_atom": 55, "magnetic_order": "none"}, "notes_on_the_results": {"notes": ["In 10²¹ V/m², Vzz comes out as −0.63 (asymmetry 0.00) at Ta1, +0.02 (asymmetry 0.00) at Ta2 and +0.02 (asymmetry 0.00) at W3. That isn't given as a value, since it changes much with the k-points.", "At Ti, a coarser mesh of k-points changes the gradient by 10%.", "At W1 and W2, a coarser mesh of k-points may change the gradient by up to a quarter, or by 0.04 × 10²¹ V/m² where it is small."]}, "run_times": {"this_property": ["r²SCAN single point with electric field gradients, 2 runs (10 atoms): 9 s (1,176 k-points) and 17 s (2,400 k-points) on 16 vCPUs (AMD EPYC)."]}}